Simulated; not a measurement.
{"formula": "GaMo4S8", "space_group": "F-43m", "property": "the gap in a hybrid made for molecules, with unscreened exchange at long range", "method": {"name": "a long-range corrected hybrid, starting from the crystal as relaxed in r²SCAN", "program": "dft", "settings": {"hybrid": "LC-wPBE"}, "run_in": "LC-ωPBE", "as_run": ["The DFT code calculated the crystal as relaxed in r²SCAN, with no atom moved and in its magnetic order, in LC-ωPBE, which has no exact exchange at short range and 100% at long range, on PBE."], "in_general": "CAM-B3LYP (Yanai et al., 2004) and LC-ωPBE (Vydrov and Scuseria, 2006) lack a crystal's screening. Spin–orbit coupling and zero-point motion are left out. Allowing for those, in our tests CAM-B3LYP's gaps were 1 to 3 eV too wide in semiconductors and main-group oxides, and LC-ωPBE's 4 to 5, reaching 5 and 7 with partly filled d shells. CAM-B3LYP was within about 1 eV in alkali halides and alkaline-earth fluorides. The DFT code gives the levels and the moments. Our own scripts find the band edges, taking levels between the k-mesh's points from a like hybrid of shorter range."}, "notes": ["The DFT code calculated the crystal as relaxed in r²SCAN, with no atom moved and in its magnetic order, in LC-ωPBE, which has no exact exchange at short range and 100% at long range, on PBE."], "values": {"band_gap_by_LC-ωPBE_in_eV": 5.7}, "structure": {"cell": {"a": 9.79}, "sites": [["Ga", "4a", 0, 0, 0], ["Mo", "16e", 0.3984, 0.3984, 0.3984], ["S", "16e", 0.135, 0.135, 0.135], ["S", "16e", 0.6331, 0.6331, 0.6331]], "relaxed_in": "r²SCAN", "starting_structure": "a measured one from the Crystallography Open Database"}, "notes_on_the_results": {"notes": ["Band gap (LC-ωPBE): 5.70 eV, direct, at X. Both edges belong to the minority spin. r²SCAN's own gap is 0.21 eV, from X to Γ, and its least direct gap within one spin is 0.26 eV.", "Moments in LC-ωPBE: Mo 0.01 to 0.41 (0.17 before) μB, with a net moment of 1.00 μB per formula unit."]}, "run_times": {"this_calculation": ["LC-ωPBE single point (13 atoms, 3×3×3 k-mesh, spin-polarised): 1.9 min on 16 vCPUs (Intel Xeon).", "The DFT code, double-range-separated hybrid single point with band energies (13 atoms, 3×3×3 k-mesh, bands at 7 k-points, spin-polarised): 2.2 min on 16 vCPUs (AMD EPYC).", "Together these used 67 vCPU-minutes."]}}